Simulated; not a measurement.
{"formula": "Ba2Cd2As3", "space_group": "C2/m", "property": "Seebeck coefficient against doping and temperature", "of": {"carriers": "electrons"}, "method": {"name": "Boltzmann equation at a constant relaxation time, on r²SCAN's bands with spin–orbit coupling and without rVV10", "program": "The DFT code and BoltzTraP2 26.3.1", "known_error": "In our tests on 18 doped crystals with gaps under 1 eV in r²SCAN, it missed 76 measured coefficients by 24 μV/K in the median, and nine in ten by under 100. Our checks add no k-points between the lines that a note describes, so a value can occasionally be off by several times what they show, above all where many bands cross near an edge, as in a supercell."}, "notes": ["The undoped values hang on the gap, and the coefficient above all on the assumption that electrons and holes have the same relaxation time. At 300 K they hold only for a perfect crystal, since a real one's defects can outnumber so few carriers.", "Each mass is that of one parabolic band with as many electrons and the same conductivity or Seebeck coefficient. Those are of the electrons alone, and count the undoped crystal's own among them.", "The values without an axis are for grains of all orientations side by side. In so low a symmetry the axes are the conductivity's principal ones, which are found anew at each doping and temperature.", "While one sign of carrier conducts, the coefficient depends on how the relaxation time changes with energy, and not on its length. The second set of values has scattering in proportion to the density of states, which in doped crystals missed measurements by more, nearly always falling short, and sometimes had the wrong sign.", "The highest power factor is sought among the dopings of 10¹⁷ to 10²¹ per cm³ that give the coefficient the carriers' own sign, and leave the Fermi level within 0.5 eV of the gap.", "Doping only moves the Fermi level in the static crystal's bands, which is crude at 10²¹ per cm³. Phonon drag and polarons are left out, and whether the crystal can be so doped or so heated isn't calculated."], "caution": "Some of these results are doubtful; see the notes after them.", "values": {"net_doping_per_cm3": [1e+18, 1e+19, 1e+20, 1e+21], "seebeck_coefficient_microvolt_per_K": {"300 K": [-394, -214, -79, null], "600 K": [-148, -291, -136, null], "900 K": [-40, -150, null, null]}, "seebeck_coefficient_with_scattering_by_density_of_states_microvolt_per_K": {"300 K": [-306, -127, -36, null], "600 K": [-212, -219, -81, null], "900 K": [-86, -150, null, null]}, "seebeck_coefficient_by_axis_microvolt_per_K": {"best conducting": {"300 K": [-392, -211, -84, -14], "600 K": [-71, -289, -140, null], "900 K": [20, -105, -174, null]}, "second": {"300 K": [-397, -219, -72, null], "600 K": [-248, -291, -128, null], "900 K": [null, -205, null, null]}, "third": {"300 K": [null, null, null, null], "600 K": [null, null, null, null], "900 K": [null, null, null, null]}}, "conductivity_over_relaxation_time_1e18_per_ohm_m_s": {"300 K": [0.091, 0.87, 6.7, null], "600 K": [0.22, 0.72, null, null], "900 K": [null, null, null, null]}, "conductivity_over_relaxation_time_by_axis_1e18_per_ohm_m_s": {"best conducting": {"300 K": [0.13, 1.2, 10, 43], "600 K": [0.37, 1.1, 8.9, null], "900 K": [1.7, 1.9, 7.9, null]}, "second": {"300 K": [0.13, 1.2, 9.0, null], "600 K": [0.26, 0.97, 7.6, null], "900 K": [1.1, 1.3, 6.5, null]}, "third": {"300 K": [null, null, null, null], "600 K": [null, null, null, null], "900 K": [null, null, null, null]}}, "undoped_seebeck_coefficient_microvolt_per_K": {"300 K": -88, "600 K": null, "900 K": null}, "undoped_seebeck_coefficient_with_scattering_by_density_of_states_microvolt_per_K": {"300 K": -424, "600 K": -152, "900 K": -76}, "undoped_seebeck_coefficient_by_axis_microvolt_per_K": {"best conducting": {"300 K": 77, "600 K": 50, "900 K": 36}, "second": {"300 K": -322, "600 K": -163, "900 K": null}, "third": {"300 K": null, "600 K": null, "900 K": null}}, "undoped_conductivity_over_relaxation_time_1e18_per_ohm_m_s": {"300 K": 0.0029, "600 K": 0.2, "900 K": null}, "undoped_conductivity_over_relaxation_time_by_axis_1e18_per_ohm_m_s": {"best conducting": {"300 K": 0.005, "600 K": 0.36, "900 K": 1.7}, "second": {"300 K": 0.0033, "600 K": 0.22, "900 K": 1.0}, "third": {"300 K": null, "600 K": null, "900 K": null}}, "undoped_carriers_of_each_sign_per_cm3": {"300 K": 1.9e+16, "600 K": 1.6e+18, "900 K": 9.4e+18}, "fermi_level_above_the_conduction_band_bottom_eV": {"300 K": [-0.05, 0.02, 0.13, 0.47], "600 K": [-0.13, -0.04, 0.11, 0.46], "900 K": [-0.14, -0.1, 0.07, 0.44]}, "conductivity_mass_in_electron_masses": {"300 K": [0.31, 0.33, 0.42, null], "600 K": [0.4, 0.41, null, null], "900 K": [null, null, null, null]}, "seebeck_mass_in_electron_masses": {"300 K": [0.46, 0.5, 0.59, null], "600 K": [0.55, 0.56, 0.57, null], "900 K": [0.56, 0.56, null, null]}, "highest_power_factor_over_relaxation_time_1e10_W_per_m_K2_s": {"300 K": null, "600 K": null, "900 K": null}, "doping_at_that_power_factor_per_cm3": {"300 K": null, "600 K": null, "900 K": null}, "seebeck_coefficient_at_that_power_factor_microvolt_per_K": {"300 K": null, "600 K": null, "900 K": null}, "gap_of_these_bands_eV": 0.34}, "structure": {"cell": {"a": 17.216, "b": 4.56, "c": 12.747, "beta": 126.73}, "sites": [["Ba", "4i", 0.1077, 0, 0.4521], ["Ba", "4i", 0.2314, 0, 0.8318], ["Cd", "4i", 0.0893, 0, 0.1512], ["Cd", "4i", 0.4584, 0, 0.1855], ["As", "4i", 0.1156, 0, 0.9607], ["As", "4i", 0.3482, 0, 0.7005], ["As", "4i", 0.4278, 0, 0.383]], "relaxed_in": "r²SCAN+rVV10", "starting_structure": "a measured one from the Crystallography Open Database"}, "ground_state": {"method": "r²SCAN+rVV10", "program": "dft", "energy_above_hull_meV_per_atom": 0, "magnetic_order": "none"}, "notes_on_the_results": {"notes": ["The undoped crystal's own electrons and holes change the coefficient by 10 μV/K or more up to 10¹⁹ per cm³ at 600 K and up to 10¹⁹ at 900 K, and the second set's often at heavier doping and lower temperature too. Those values hang on the gap, and on giving electrons and holes the same relaxation time. r²SCAN usually makes a gap too narrow. HSE06 gives these bands a gap of 0.65 eV.", "The bands have a gap of 0.34 eV, against a gap of 0.35 eV without spin–orbit coupling.", "Within 0.3 eV of their bottom, the conduction bands have minima at the zone-boundary point k = (1, 0, 0) (one valley). Here k is in the reciprocal axes of the conventional cell. Valleys with a barrier of under 15 meV between them count as one. Where two bands cross, the interpolation can make the crossing look like a valley.", "The sums count the calculated bands' states within 1.2 eV of the band edges, with BoltzTraP2's limit on the Fermi function's argument (fd._FD_XMAX) set to 60. For the second set, our script finds the mean squared velocity at each energy in bins of 0.005 meV, on up to eight randomly shifted k-meshes.", "BoltzTraP2 interpolated the bands from 1,581 k-points that symmetry leaves distinct, and misses further points near the edges by about 1 meV. The crystal's lattice planes lie up to 10.2 Å apart, so each k-point near a band edge was put on a line of 16 across the zone, at right angles to those planes. As a check, the sums were repeated with lines of half as many, and with a Fourier series that is smoother from one line to the next, each time with other random shifts. That changes the given tables of Seebeck coefficients and conductivities by 5% or less, with a coefficient's size taken as at least 86 μV/K and at most 500. Any that it changes by over 5%, or doesn't give, is null, as is an axis's coefficient wherever its conductivity is. So is any mass or power factor that rests on one, or itself changes by over 10%, or whose best doping isn't settled. A Seebeck mass is also null where the coefficient is under 10 μV/K in size.", "The remaining notes are on the crystal's structure and ground state.", "In r²SCAN+rVV10, a gap as narrow as this crystal's is often half the real one, or less."]}, "run_times": {"this_property": ["r²SCAN single point (14 atoms, 30 k-points): 15 s on 4 vCPUs (AMD EPYC).", "r²SCAN single point (14 atoms, 108 k-points): 13 s on 16 vCPUs (AMD EPYC).", "r²SCAN single point with band energies, 2 runs (14 atoms, 81 k-points): 9 s (bands at 31 k-points) and 19 s (bands at 115 k-points) on 16 vCPUs (AMD EPYC).", "r²SCAN+SOC single point with band energies, 3 runs (14 atoms, 54 k-points): from 68 s (bands at 35 k-points) to 3.3 min (bands at 104 k-points) on 16 vCPUs (Intel Xeon), summing to 6.5 min.", "r²SCAN+SOC single point with band energies, 8 runs (14 atoms, 54 k-points): from 2.6 min to 7.9 min (both of those: bands at 173 k-points) on 16 vCPUs (Intel Xeon), summing to 37 min.", "BoltzTraP2, band interpolation and Boltzmann transport, 3 runs (14 atoms, 10 bands): from 11 s (801 irreducible k-points) to 26 s (1,581 irreducible k-points) on 4 vCPUs (AMD EPYC), summing to 57 s.", "BoltzTraP2, band interpolation and search for valleys (14 atoms, 10 bands, 200 irreducible k-points): 2 s on 4 vCPUs (AMD EPYC).", "Together these used 12 vCPU-hours."]}}